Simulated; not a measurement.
{"formula": "TbCo2B2", "space_group": "I4/mmm", "property": "electric field gradients and quadrupole couplings", "method": {"name": "r²SCAN", "program": "our DFT code", "known_error": "In our tests on 74 crystals, 83 quadrupole couplings of various elements lay typically 10% from the measured ones, and within 25% four times in five, though small ones can be far off."}, "notes": ["The gradients are for atoms at rest. Vzz is the tensor's principal value of largest size. A coupling is the size of eQVzz/h, for the isotope's tabulated quadrupole moment Q (Stone, IAEA, INDC(NDS)-0833, 2021).", "In our tests on five metals of lanthanides with 4f in the core, each relaxed in both codes, our DFT code's and VASP's gradients at atoms other than the lanthanide and Pt differed by up to a quarter, and small ones and their asymmetries by more.", "Any hyperfine field from the 4f moments of Tb is left out.", "The remaining notes are on the crystal's structure and ground state.", "Tb is calculated as trivalent, with its 4f electrons held in the core, so their moment and levels are left out. Its PAW file is pslibrary's, regenerated with an added f projector that was set by agreement with VASP."], "caution": "Some of these results are doubtful; see the notes after them.", "values": {"sites": {"Tb": {"Vzz_1e21_V_per_m2": null}, "Co": {"Vzz_1e21_V_per_m2": 1.38, "asymmetry": 0.0, "isotope": "59Co", "quadrupole_coupling_size_MHz": 14.0, "highest_NQR_line_MHz": 3.01}, "B": {"Vzz_1e21_V_per_m2": 0.98, "asymmetry": 0.0, "Vzz_axis": "along c", "isotope": "11B", "quadrupole_coupling_size_MHz": 0.96, "highest_NQR_line_MHz": 0.48}}}, "structure": {"cell": {"a": 3.534, "c": 9.434}, "sites": [["Tb", "2a", 0, 0, 0], ["Co", "4d", 0, 0.5, 0.25], ["B", "4e", 0, 0, 0.3445]], "relaxed_in": "r²SCAN", "starting_structure": "a calculated one from the Materials Project"}, "ground_state": {"method": "r²SCAN", "program": "our DFT code", "energy_above_hull_meV_per_atom": 0, "magnetic_order_without_4f_moments": "none"}, "notes_on_the_results": {"notes": ["In 10²¹ V/m², Vzz comes out as −20.5 (asymmetry 0.00) at Tb. That isn't given as a value, since the 4f electrons are frozen as a round shell, which leaves out their own gradient.", "By Löwdin's projections, B's p orbital along the axis of Vzz holds 0.83 electrons, and the two across it 0.93 each on average. These counts move charge from anions to cations, so they compare only between sites with like neighbours, and to about 0.03 electron. In our tests an imbalance of under 0.2 electron followed the gradient poorly.", "At Co, a coarser mesh of k-points may change the gradient by up to a quarter, or by 0.04 × 10²¹ V/m² where it is small.", "The remaining notes are on the crystal's structure and ground state.", "Learned potentials relaxed some other structures of this formula and put them higher, and DFT didn't calculate them, so one may still be lower."]}, "run_times": {"this_property": ["Our DFT code, r²SCAN single point with electric field gradients, 2 runs (5 atoms): 15 s (3,087 k-points) and 30 s (6,912 k-points) on 4 vCPUs (AMD EPYC).", "Our DFT code, r²SCAN single point (5 atoms, 1,600 k-points): 12 s on 4 vCPUs (AMD EPYC).", "Together these used 3.8 vCPU-minutes."]}}